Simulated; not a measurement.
{"formula": "CdIn4As4Se", "space_group": "R3m", "property": "point defect", "of": {"defect": "Se vacancy"}, "method": {"name": "DD-RSH-CAM supercell at one k-point, with the atoms held where r²SCAN+rVV10 left them after a search in PBEsol, and corrected for its size", "program": "VASP 6.6.1, with our DFT code for the band gap and the permittivities, our DFT code for the step to the valence-band top, and pydefect 0.10.1 for the correction", "known_error": "Seven anion vacancies' levels were 0.2 eV from measured ones on average. Any check of this hybrid's levels against measurement, here or in the notes, used r²SCAN's step from the supercell's highest filled level to the valence-band top. None was repeated with the hybrid's own step, which is used here. That step is calculated in our DFT code, and is taken to be the same in VASP."}, "notes": ["Those differ slightly, which adds to the error of any difference between the runs, and can by itself fail a check."], "caution": "Some of these results are doubtful; see the notes after them.", "structure": {"cell": {"a": 4.299, "c": 52.852}, "sites": [["Cd", "3a", 0, 0, 0], ["In", "3a", 0, 0, 0.1983], ["In", "3a", 0, 0, 0.3986], ["In", "3a", 0, 0, 0.5978], ["In", "3a", 0, 0, 0.7984], ["As", "3a", 0, 0, 0.049], ["As", "3a", 0, 0, 0.2484], ["As", "3a", 0, 0, 0.4488], ["As", "3a", 0, 0, 0.8486], ["Se", "3a", 0, 0, 0.6474]], "relaxed_in": "r²SCAN+rVV10", "starting_structure": "a calculated one, made by putting other elements into a structure from the Materials Project or the Crystallography Open Database and relaxing it with the learned potential PET-OMat"}, "values": {"host_band_gap_eV": 0.53, "stable_charges": [2, 0], "transition_levels": [{"charges": "+2/0", "above_valence_band_eV": 0.29, "below_conduction_band_eV": 0.24}]}, "ground_state": {"method": "r²SCAN+rVV10", "program": "our DFT code", "energy_above_hull_meV_per_atom": 8, "magnetic_order": "none"}, "notes_on_the_results": {"notes": ["Charges from +2 to −2 were calculated, in a supercell of 70 atoms whose images lie 11.4 Å apart. There, at one mean-value k-point, away from Γ, VASP relaxed 13 defect structures with PBEsol, and then, with r²SCAN+rVV10, the best at each charge that the defect held. A relaxation stops, often at its first step in the second functional, once it is predicted to gain under 4 meV more in the first or 8 meV in the second, and that gain is counted. One that runs out of steps may have up to 50 meV left. The size correction (after Kumagai and Oba) uses a static permittivity of 12.9 to 13.0 by axis, from our DFT code's perturbation theory with r²SCAN. That functional gives this crystal a direct gap of only 0.16 eV, so the permittivity is a rough one, from a coarse k-mesh that avoids the points of high symmetry.", "VASP then ran DD-RSH-CAM on three of the defect's structures and on the perfect cell, with the atoms held. Those are the states that were stable in r²SCAN or might become so, and the hybrid hasn't tested any other charge. The valence-band top is the perfect cell's highest level, moved by DD-RSH-CAM's own step from its k-point to the true top, and the gap of 0.5 eV is DD-RSH-CAM's by our DFT code. The step from the perfect cell's highest filled level to the valence-band top is 0.23 eV, by two DD-RSH-CAM runs in our DFT code on r²SCAN+rVV10's structures: the perfect supercell at its one k-point, and the crystal's own cell on a k-mesh. Having only one k-point shifts that level, usually downwards through the exact exchange, and counting the step from it cancels that error. DD-RSH-CAM's share of exact exchange falls from 100% at short range to 8% at long range, which is the inverse of the crystal's electronic permittivity, and is half way between at 0.4 Å.", "As the Fermi level rises through the gap, the defect's charge goes from +2 to 0. (+2/0) lies 0.29 eV above the valence-band top and 0.24 eV below the conduction-band bottom. It takes more than one electron at once (negative U), and there the charge +1 lies 0.20 eV higher. No negative state was found to be stable in the gap.", "Counting from the valence-band top, the study from r²SCAN+rVV10's energies, in HSE06's gap of 0.4 eV, has (+2/0) at 0.07 eV. That puts (+2/0) 0.37 eV below HSE06's conduction-band bottom.", "At a charge of +2, its nearest In (at first 2.62 Å away) moves about 0.5 Å outwards, and its 3 nearest Cd (at first 2.68 Å away) move about 0.6 Å outwards. At a charge of 0, its nearest In (at first 2.62 Å away) moves about 0.7 Å inwards, and its 3 nearest Cd (at first 2.68 Å away) move by up to 0.5 Å outwards and 0.6 Å inwards.", "That near the valence-band top, and at so high a charge, (+2/0) may not lie in the gap at all, given the error of the correction for the cell's size. Not every starting structure settled in the search for a distortion that traps an electron at a charge of +2, so a lower state at a charge of +1 may have been missed.", "The remaining notes are on the crystal's structure and ground state.", "In r²SCAN+rVV10, a gap as narrow as this crystal's is often half the real one, or less."]}, "run_times": {"this_property": ["Our DFT code, r²SCAN DFPT permittivity and Born charges with their ground state (10 atoms, 169 k-points, 800-point k-mesh for the density and further k-points of its own for the field's response): 3.1 min on 16 vCPUs (AMD EPYC).", "Our DFT code, RPA@r²SCAN dielectric matrix at one q-point with its ground state (10 atoms, 4 k-points, 1,176 empty bands, 150 eV screening cutoff): 16 s on 16 vCPUs (AMD EPYC).", "Our DFT code, DD-RSH-CAM single point (10 atoms, 64 k-points): 58 s on 16 vCPUs (AMD EPYC).", "Our DFT code, DD-RSH-CAM's screened stand-in single point with band energies (10 atoms, 64 k-points, bands at 3 k-points): 85 s on 16 vCPUs (AMD EPYC).", "Our DFT code, r²SCAN single point, 2 runs (10 atoms): 9 s (49 k-points) and 22 s (169 k-points) on 4 vCPUs (AMD EPYC).", "Our DFT code, r²SCAN single point with band energies, 3 runs (10 atoms, 100 k-points): from 14 s (bands at 8 k-points) to 24 s (bands at 55 k-points) on 4 vCPUs (AMD EPYC), summing to 55 s.", "Our DFT code, HSE06 single point (10 atoms, 64 k-points): 96 s on 16 vCPUs (Intel Xeon).", "Our DFT code, HSE06 single point with band energies (10 atoms, 64 k-points, bands at 3 k-points): 1.9 min on 16 vCPUs (Intel Xeon 6975P-C).", "Our DFT code, r²SCAN single point with band energies (10 atoms, 100 k-points, bands at 4 k-points): 31 s on 4 vCPUs (Intel Xeon Platinum 8124M).", "Our DFT code, r²SCAN DFPT permittivity and Born charges with their ground state (10 atoms, 25 k-points): 6.9 min on 4 vCPUs (AMD EPYC).", "Our DFT code, r²SCAN DFPT Γ-point phonons with their ground state (10 atoms, 25 k-points): 43 min on 4 vCPUs (Intel Xeon Platinum 8488C).", "pydefect, finite-size charge corrections, 19 runs: 2 to 4 s each on 4 vCPUs, summing to 46 s.", "Our DFT code, DD-RSH-CAM single point of the perfect supercell for the step to the valence-band top (70 atoms, 1 k-point): 31 s on 16 vCPUs (Intel Xeon).", "Our DFT code, DD-RSH-CAM single point with band edges for the step to the valence-band top (10 atoms, 98 k-points): 26 s on 16 vCPUs (Intel Xeon).", "Its runs, timed or not, include those on the perfect crystal, and the semilocal search for the defect's structures."]}}